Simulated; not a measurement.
{"formula": "Ti2CoIr2CuAl2", "space_group": "P-4m2", "property": "Mössbauer parameters", "of": {"nucleus": "193Ir"}, "method": {"name": "r²SCAN", "program": "dft", "known_error": "These runs use the DFT code's usual PAW data, as the ground state did."}, "notes": ["The hyperfine field rests on the calculated magnetic order, leaves out its orbital and dipolar parts, which can be as large, and isn't given as a value. It has hardly been tested at this nucleus, and may be several times off.", "Spin–orbit coupling is left out, which can move the gradients at and beside Ir. In our tests it moved some heavy elements' by next to nothing, and Bi's in Bi₂Se₃ by over half.", "The gradients are those of the magnetic state, whose order, uneven filling of the orbitals or slight distortion can give a site a gradient or an asymmetry that the structure's symmetry forbids.", "The remaining notes are on the crystal's structure and ground state.", "r²SCAN puts the magnetic metals Cr, Fe and Co too low in energy beside many of their compounds, so one that has been made can seem unstable, most of all where that element is among its competing phases.", "r²SCAN can give a metal moments that are too large, or that the real one lacks, and can choose the wrong order."], "structure": {"cell": {"a": 4.262, "c": 6.035}, "sites": [["Ti", "2g", 0, 0.5, 0.2461], ["Co", "1a", 0, 0, 0], ["Ir", "1b", 0.5, 0.5, 0], ["Ir", "1d", 0, 0, 0.5], ["Cu", "1c", 0.5, 0.5, 0.5], ["Al", "2g", 0, 0.5, 0.7511]], "relaxed_in": "r²SCAN", "starting_structure": "a calculated one from the Open Quantum Materials Database"}, "values": {"sites": {"Ir1": {"isomer_shift_mm_per_s": 1.42, "quadrupole_splitting_mm_per_s": 0.5, "Vzz_1e21_V_per_m2": 3.21, "asymmetry": 0, "Vzz_axis": "along c", "contact_hyperfine_field_T": null}, "Ir2": {"isomer_shift_mm_per_s": 1.36, "quadrupole_splitting_mm_per_s": -0.53, "Vzz_1e21_V_per_m2": -3.43, "asymmetry": 0, "Vzz_axis": "along c", "contact_hyperfine_field_T": null}}, "mean_isomer_shift_mm_per_s": 1.39}, "ground_state": {"method": "r²SCAN", "program": "dft", "energy_above_hull_meV_per_atom": 4, "magnetic_order": "antiferromagnetic"}, "notes_on_the_results": {"notes": ["The parameters are for atoms at rest. Velocities are for the γ ray of 73 keV. The splitting has the sign of eQVzz, for the ground level's tabulated quadrupole moment Q of +751 mb (Stone, IAEA, INDC(NDS)-0833, 2021). A site's number counts its element's sites in the structure's order.", "At Ir1 the calculation gives a contact hyperfine field of zero.", "At Ir2 the calculation gives a contact hyperfine field of size 28.2 T.", "By Löwdin's projections in the DFT code, Ir1's d orbitals hold 8.08 electrons, and dxy + dx²−y² − (dxz + dyz)/2 − dz² is −0.04, with z along the axis of Vzz; Ir2's d orbitals hold 8.12 electrons, and dxy + dx²−y² − (dxz + dyz)/2 − dz² is +0.04, with z along the axis of Vzz. These counts move charge from anions to cations, so they compare only between sites with like neighbours, and to about 0.03 electron. A positive imbalance makes Vzz more positive, but uneven p orbitals, which aren't counted, often outweigh it.", "The isomer shift is against Ir metal, from the density at the nucleus by a straight line that is fitted to the measured shifts of 7 sites. So few sites make the known error itself unsure, and five of them are complex ions, which we calculated in salts of our own choice."]}, "run_times": {"this_property": ["r²SCAN single point with electric field gradients (16 atoms, 864 k-points, spin-polarised): 3.1 min on 16 vCPUs (Intel Xeon).", "r²SCAN single point with electric field gradients on a coarser k-mesh as a check (16 atoms, 392 k-points, spin-polarised): 2.1 min on 4 vCPUs (Intel Xeon).", "r²SCAN single point (16 atoms, 384 k-points, spin-polarised): 59 s on 16 vCPUs (AMD EPYC).", "Together these used 75 vCPU-minutes."]}}